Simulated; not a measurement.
{"formula": "K2Ni3F8", "space_group": "C2/m", "property": "effective masses", "method": {"name": "r²SCAN+U without spin–orbit coupling or phonons, as the bare bands' conductivity masses, averaged over each edge's carriers at 300 K", "program": "The DFT code and BoltzTraP2 26.3.1"}, "notes": ["A carrier's mass is the harmonic mean over directions.", "The distance to the next band is the least at one k-point, among the states within 0.1 eV of the edge.", "A density-of-states mass is that of one band with both spins which would hold as many carriers.", "The moments are held in their order, which a real crystal may have lost at 300 K. Another order, even of nearly the same energy, can halve or double a heavy mass.", "Values are capped at 50 mₑ. A heavier mass is only rough, and the interpolation's noise can make it far too light.", "These masses can depend strongly on the U, and with the same U two codes differed by a quarter in one of our tests. Real carriers in such a crystal may hop as small polarons, which are left out.", "Coordinates of k are in the reciprocal axes of the conventional cell.", "The remaining notes are on the crystal's structure and ground state.", "In our tests on five chlorides and bromides, the gap in r²SCAN with a U was up to 1.5 eV too narrow. We have tested no fluoride, whose gap may be several eV too narrow.", "r²SCAN+U can choose the wrong magnetic order, or give one to a crystal that really has none."], "caution": "Some of these results are doubtful; see the notes after them.", "structure": {"cell": {"a": 12.379, "b": 6.194, "c": 5.303, "beta": 108.67}, "sites": [["K", "4i", 0.2735, 0, 0.829], ["Ni", "2a", 0, 0, 0], ["Ni", "4h", 0, 0.2564, 0.5], ["F", "4i", 0.0895, 0, 0.4016], ["F", "4i", 0.4017, 0, 0.54], ["F", "8j", 0.0913, 0.2206, 0.8832]], "relaxed_in": "r²SCAN+U (U = 2.4 eV on Ni)", "starting_structure": "a calculated one from the Alexandria database"}, "values": {"electron_mass_mₑ": 18, "electron_masses_by_direction_mₑ": {"along b": 11, "along c": 14, "normal to the bc plane": "over 50"}, "electron_density_of_states_mass_mₑ": 11, "effective_density_of_conduction_states_at_300_K_per_cm3": 8.8e+20, "conduction_bottom_at": "near k = (0, 0.45, 0.5)", "distance_to_the_next_conduction_band_of_its_spin_eV": 0.0, "distance_to_the_conduction_bottom_of_the_other_spin_eV": 0.33, "hole_mass_mₑ": 11, "hole_masses_by_direction_mₑ": {"at 3° from c": 6.3, "along b": 12, "at 3° from the normal to the bc plane": 35}, "hole_density_of_states_mass_mₑ": 10, "effective_density_of_valence_states_at_300_K_per_cm3": 8.4e+20, "valence_top_at": "zone-boundary point k = (0, 0, 0.5)", "distance_to_the_next_valence_band_of_its_spin_eV": 0.04, "distance_to_the_valence_top_of_the_other_spin_eV": 0.0}, "ground_state": {"method": "r²SCAN+U", "program": "dft", "energy_above_hull_meV_per_atom": 59, "magnetic_order": "ferromagnetic", "kind_of_order_is_decided_in_this_method": false}, "notes_on_the_results": {"notes": ["Electrons, whose edge lies at a point near k = (0, 0.45, 0.5): 11.3 mₑ along b, 14.2 along c and 95 normal to the bc plane, with a harmonic mean of 17.7. Their density-of-states mass, that of one band with both spins which would hold as many carriers as all their valleys do, is 10.7 mₑ. At the edge's own wavevector, the next band of its spin lies 0.19 eV higher. Among the states within 0.1 eV of the edge, that vertical distance falls to zero. The other spin's edge lies about 0.33 eV higher.", "The remaining notes are on the crystal's structure and ground state.", "The magnetic order is undecided, since the lowest states are too close to rank with confidence."], "on_the_method": {"known_error": "We have no test on magnets or on bands as narrow as its electrons' and holes', whose masses depend strongly on the functional and the U, and whose real carriers often hop as small polarons."}}, "run_times": {"this_property": ["r²SCAN+U single point with band energies, 5 runs (13 atoms, 192 k-points, spin-polarised): from 12 s (bands at 1 k-point) to 37 s (bands at 320 k-points) on 16 vCPUs (AMD EPYC), summing to 2.3 min.", "BoltzTraP2, band interpolation and Boltzmann transport (13 atoms, 17 bands, 344 irreducible k-points): 10 s on 4 vCPUs (Intel Xeon).", "Together these used 37 vCPU-minutes."]}}